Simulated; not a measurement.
{"formula": "C6H10CdCl4N2", "space_group": "P2_1/c", "property": "refractive index and optical absorption", "method": {"name": "r²SCAN+rVV10 by independent particles, moved to HSE06's gap, without excitons, local fields, phonons or spin–orbit coupling", "program": "dft", "known_error": "In our tests on 54 crystals with direct gaps over 1.2 eV, it missed the refractive index measured below the gap by 3% on average, while Abbe numbers were about a quarter too high, and absorption near the edge was often only half the measured."}, "notes": ["Local fields would lower the index and the absorption most for light polarised perpendicular to its layers. In our tests on four layered semiconductors, that index less the one within the layers was 0.2 to 0.6 too high, so a large birefringence may be half the real one, and a small one many times too small or of the wrong sign.", "The onsets rest on HSE06's gap, which is too narrow in such halides, and leave out excitons, which lower a real edge and so take back part of that error. In our tests on five, that gap lay from 1.5 eV under the measured edge of absorption to 0.3 above it.", "The remaining notes are on the crystal's structure and ground state.", "The gap in r²SCAN+rVV10 is typically 20 to 30% too narrow, by our tests."], "structure": {"cell": {"a": 10.398, "b": 7.354, "c": 7.246, "beta": 94.05}, "sites": [["N", "4e", 0.2376, 0.0348, 0.5696], ["H", "4e", 0.177, 0.552, 0.9916], ["H", "4e", 0.2102, 0.1682, 0.5386], ["H", "4e", 0.2235, 0.0182, 0.7095], ["H", "4e", 0.3356, 0.6892, 0.8257], ["H", "4e", 0.4327, 0.2156, 0.7382], ["Cd", "2a", 0, 0, 0], ["C", "4e", 0.3731, 0.0134, 0.5354], ["C", "4e", 0.4081, 0.6079, 0.9016], ["C", "4e", 0.4629, 0.1216, 0.6346], ["Cl", "4e", 0.0356, 0.6979, 0.8066], ["Cl", "4e", 0.2436, 0.0457, 1.0045]], "relaxed_in": "r²SCAN+rVV10", "starting_structure": "a measured one from the Crystallography Open Database"}, "values": {"refractive_index_at_long_wavelengths": 1.77, "electronic_permittivity": 3.13, "refractive_index_at_589_nm": 1.8, "refractive_index_at_589_nm_by_polarisation": {"along b": 1.77, "nearly perpendicular to the ab plane": 1.78, "at 7° from a": 1.86}, "birefringence_at_long_wavelengths": 0.073, "birefringence_at_589_nm": 0.081, "abbe_number": 31, "onset_of_direct_absorption_at_1_per_μm_eV": 5.27, "onset_above_band_gap_eV": 0.35, "onset_of_direct_absorption_at_10_per_μm_eV": 5.53, "direct_absorption_at_589_nm_per_μm": 0, "efficiency_of_an_ideal_solar_cell_0.5_μm_thick_by_direct_absorption_percent": 0.0}, "ground_state": {"method": "r²SCAN+rVV10", "program": "dft", "energy_above_hull_meV_per_atom": 124, "magnetic_order": "none"}, "notes_on_the_results": {"notes": ["Every transition is moved up by 0.75 eV, which makes the least direct gap 4.92 eV, as in HSE06. That is also its band gap.", "The transition across r²SCAN+rVV10's least direct gap, at Γ, is forbidden or nearly so: its Kane energy 2|p|²/m is under 0.01 eV. The first transition at that point whose mean Kane energy is 1 eV or more lies 0.62 eV higher.", "Direct absorption that is under 1 per μm, but can still matter in a thick piece, begins at the least direct gap of 4.92 eV.", "Some polarisation reaches 1 per μm at 5.22 eV, and at 5.41 eV all of them do, a spread of 0.19 eV. The first polarisation lies at 21° from a and the last at 36° from c, 79° apart.", "Up to 12 eV, the mean ε₂, smoothed, has a peak of 5.2 at 6.1 eV."]}, "run_times": {"this_property": ["HSE06 single point with band energies (46 atoms, 12 k-points, bands at 7 k-points): 51 s on 16 vCPUs (AMD EPYC).", "r²SCAN+rVV10 single point with independent-particle optics, 2 runs (46 atoms, 36 k-points): 22 s (1 k-point for the optics, 75 empty bands) and 3.5 min (125 empty bands) on 16 vCPUs (AMD EPYC).", "Together these used 75 vCPU-minutes."]}}